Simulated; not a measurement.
{"formula": "In6BrCl5", "space_group": "C2/m", "property": "orbital make-up of the electronic states", "method": {"name": "r²SCAN+rVV10, with Löwdin's projections of the states", "program": "our DFT code", "known_error": "In our tests on 61 crystals, our DFT code and VASP agreed within 0.05 eV on a centre and 1 point on a share nine times in ten, but another choice of orbitals often changes a share by 10 to 60% of itself, and typically moves a centre by 0.1 eV, or by 0.3 for an early metal's d and 0.7 for a metal's p."}, "notes": ["Our DFT code projects the states on free atoms' orbitals, made orthogonal by Löwdin's method, and our own script averages over energy, so counts and shares are approximate.", "A shell's centre is the mean energy of the middle 80% of its filled states, over all its element's atoms, and its marks are the means around their 10% and 90% points. Its count includes its share of the bonds, so a formally empty shell has one too.", "Energies are from the valence-band top, and states are counted down to −17 eV. A shell may have gaps between its marks, so its centre is a mean and needn't be a level. Weight in a distant band can pull a mark far out, and the centre too.", "The shares of the highest filled and the lowest empty state are means over any states that are degenerate with them. Those within 0.3 eV can differ, since a flatter band nearby can outweigh that state.", "The rest of the states lies in shells that aren't named, such as most elements' outer s, or in no orbital, as between the atoms.", "These states are calculated without spin–orbit coupling, which would split Br 4p and In 5p."], "caution": "The crystal's structure or ground state is in some doubt; see the notes after the results.", "values": {"filled_shells": {"In 5s": {"electrons_per_atom": 1.8, "centre_eV": -3.32, "lower_mark_eV": -6.0, "upper_mark_eV": -1.0}, "In 5p": {"electrons_per_atom": 0.9, "centre_eV": null, "lower_mark_eV": null, "upper_mark_eV": -1.8}, "Br 4p": {"electrons_per_atom": 5.3, "centre_eV": -3.36, "lower_mark_eV": -5.3, "upper_mark_eV": -1.8}, "Cl 3p": {"electrons_per_atom": 5.4, "centre_eV": -3.77, "lower_mark_eV": -5.4, "upper_mark_eV": -1.8}}, "shares_within_0.3_eV_of_the_valence_band_top_percent": {"In 5s": 55, "Cl 3p": 29, "Br 4p": 12, "In 5p": 3, "the rest": 1}, "shares_within_0.3_eV_of_the_conduction_band_bottom_percent": {"In 5p": 80, "In 5s": 5, "Cl 3p": 4, "Br 4p": 1, "the rest": 11}, "shares_of_the_highest_filled_state_percent": {"In 5s": 55, "Cl 3p": 31, "Br 4p": 13, "the rest": 1}, "shares_of_the_lowest_empty_state_percent": {"In 5p": 83, "Cl 3p": 2, "In 5s": 1, "the rest": 15}}, "structure": {"cell": {"a": 8.181, "b": 14.925, "c": 6.5, "beta": 116.57}, "sites": [["In", "4i", 0.2781, 0, 0.7994], ["In", "8j", 0.2326, 0.3285, 0.7002], ["Br", "2a", 0, 0, 0], ["Cl", "2d", 0, 0.5, 0.5], ["Cl", "4g", 0, 0.3007, 0], ["Cl", "4h", 0, 0.1292, 0.5]], "relaxed_in": "r²SCAN+rVV10", "starting_structure": "a calculated one from the Alexandria database"}, "ground_state": {"method": "r²SCAN+rVV10", "program": "our DFT code", "energy_above_hull_meV_per_atom": 71, "magnetic_order": "none"}, "notes_on_the_results": {"notes": ["Part of In 5p lies far down, among the s bands, which pull its lower mark down to −15.9 eV, and can pull its centre too, which comes out at −5.50 eV, so neither is given as a value.", "The remaining notes are on the crystal's structure and ground state.", "The crystal's relaxation moved far from the starting structure.", "At its size, the gap in r²SCAN+rVV10 is typically 20 to 40% too narrow, by our tests, and can be under half the real one."]}, "run_times": {"this_property": ["Our DFT code, r²SCAN+rVV10 single point with density of states (12 atoms, 5×5×5 k-mesh, 10×10×10 k-mesh for the density of states): 77 s on 16 vCPUs (Intel Xeon)."]}}